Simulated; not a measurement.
{"material": "amorphous SiO₂/largely crystalline HfO₂ with an oxide layer of Th", "family": "dipole layers between amorphous silica and largely crystalline hafnia", "design": {"dopant": "Th", "codopant": null, "share": 50}, "added_cations_1e14_per_cm2": {"Th": 7.26}, "method": "Learned potentials made this structure. NEP89 quenched the two films, and PET-MAD relaxed them, and then, with every mass set to 25 u, melted the middle of the stack at 5000 K, held it at 3200 K for 4.5 ps, cooled it to 1400 K in 9 ps and then to 100 K, and relaxed it. r²SCAN at 500 eV (PAW, Γ point, dipole correction) then relaxed it for up to 12 steps, towards 0.12 eV/Å. Atoms tagged 0 stayed where the potentials put them, and those tagged 2 moved as one body. The undoped stacks' and crystalline oxides' values were calculated beforehand in the DFT code, with the same PAW files. A threshold shift is the vacuum step of a blank, which is the same stack with a layer of HfO₂, less this stack's.", "check_against_measurements": "This method missed its check: for six elements, differences between mean shifts were 0.32 V off, where 0.25 was allowed and predicting no change gives 0.44. That supports a large change's direction, and not its size. The other quantities are unchecked. No measured shift was compared for Th.", "limits": "There is no silicon channel, gate metal or fixed charge, and the layer was put at the interface by hand. The potentials have no explicit long-range electrostatics. PET-MAD's energies favour large dipoles more than r²SCAN's do, so it probably exaggerates differences between layers. The slab's free faces can set its gap. The melt's height is fixed by an assumed volume for each oxide, which the added thickness mostly repeats.", "note": "This is one small glass. Its step scatters from glass to glass by 0.6 to 1.2 V, depending on the layer, so only the mean of many is a prediction. A state's shares are as the DFT code divides it among the atoms, and another division would give other shares.", "zero_of_the_shifts": "The blank only adds HfO₂ to HfO₂, which should shift nothing, yet its vacuum step lies 0.26 ± 0.05 V from that of the stack with no layer, for an unknown cause. So the zero of these shifts is unsure by about that much, and those from the blank were mostly more negative than the measured ones.", "threshold_shift_of_all_cells_V": {"mean": -0.469, "standard_error": 0.066, "cells": 127, "mean_from_the_stack_with_no_layer": -0.197}, "r2SCAN": {"vacuum_step_hafnia_less_silica_eV": -0.381, "slab_gap_eV": 4.179, "highest_filled_state_shares": {"O": 0.95, "Si": 0.0, "Hf": 0.05, "Th": 0.0}, "lowest_empty_state_shares": {"O": 0.49, "Si": 0.05, "Hf": 0.14, "Th": 0.31}, "threshold_shift_V": -1.139, "largest_force_left_eV_per_angstrom": 0.076, "dopants": {"Th": {"effective_coordination_number": 5.87, "oxygen_bond_angstrom": 2.352, "share_of_its_oxygens_on_Si": 0.31, "share_of_its_oxygens_on_Hf": 0.67}}, "Si_O_Si_bridges": 43, "oxygens_on_one_Si": 10, "O_O_bonds": 0}, "structure_from_the_learned_potentials": {"cell_angstrom": [10.5, 10.5, 30.0], "elements": "O Si O Si O O O Si O O Si Si O O Si Si O Si O Si O O O O O O Si O O Si Si O Si O O O O O O O O O Si O Si Si Si Si O O O O O O O O Si Si O O O O Si Si O O Si O O O O Si O O Hf O Hf O O O O O O O Hf Hf O Hf O O O O O O O O O O O Hf O Hf O O O Hf Hf O Hf O Hf O O O O Hf O O O O O Hf Hf Hf O Hf O Hf O O O O O Hf Hf O Hf Hf Hf O Hf O Hf O O O Th O O O Th O O O O Th O O O Th O O Th O Th O Th Th", "tags": "100110101110011100010110001110011100100000011001011110001000101100111110121121111111111222122111222222212111222122212121222111112221211222211122111111111111111111111111", "positions_angstrom": [[6.179, 1.383, 12.223], [8.084, 5.656, 6.688], [2.458, 1.23, 7.884], [1.386, 2.129, 11.128], [4.055, 6.187, 10.058], [4.621, 7.228, 5.593], [2.18, 3.014, 10.014], [8.967, 0.831, 7.273], [3.79, 7.688, 12.309], [3.7, 10.237, 11.794], [6.361, 2.737, 11.362], [7.81, 8.662, 6.89], [7.625, 8.585, 8.523], [8.45, 6.744, 10.754], [3.164, 6.507, 11.378], [6.592, 9.196, 9.633], [8.011, 5.58, 8.317], [2.859, 3.557, 5.855], [8.404, 7.239, 6.361], [6.459, 6.752, 14.668], [5.014, 1.647, 7.331], [7.735, 7.172, 13.773], [9.827, 5.013, 12.725], [6.356, 9.006, 6.258], [0.539, 3.223, 8.053], [4.599, 8.04, 8.057], [4.511, 4.553, 13.225], [9.464, 4.401, 10.124], [5.49, 8.41, 10.538], [5.016, 5.669, 6.007], [3.93, 6.607, 8.483], [7.409, 10.04, 10.774], [1.217, 7.385, 9.281], [3.174, 5.243, 12.427], [9.648, 1.973, 6.324], [4.716, 5.544, 7.585], [1.08, 0.728, 10.455], [10.43, 6.488, 9.041], [6.643, 5.344, 5.923], [5.637, 10.237, 8.846], [2.336, 6.854, 8.241], [2.965, 3.714, 7.467], [6.07, 1.26, 8.478], [7.866, 3.252, 11.748], [4.676, 8.942, 11.841], [10.417, 3.417, 6.534], [4.815, 8.59, 6.527], [3.013, 0.598, 13.019], [9.85, 0.458, 8.567], [9.9, 9.395, 11.099], [8.043, 10.491, 13.42], [0.002, 2.697, 11.812], [1.71, 6.996, 10.829], [3.967, 4.629, 5.26], [7.546, 1.38, 7.831], [0.984, 8.976, 9.132], [6.958, 10.482, 12.266], [3.644, 0.997, 6.742], [3.87, 9.921, 6.312], [9.304, 4.615, 6.303], [5.294, 3.775, 12.017], [1.226, 3.705, 5.552], [9.024, 5.858, 9.553], [9.365, 3.902, 11.64], [8.76, 9.914, 6.485], [3.258, 1.998, 5.496], [0.068, 10.129, 9.821], [5.854, 9.413, 12.863], [6.079, 2.292, 9.798], [5.468, 5.7, 13.859], [1.757, 10.259, 13.624], [2.073, 2.758, 8.419], [2.552, 6.332, 15.68], [3.233, 9.042, 22.918], [6.769, 1.613, 20.567], [6.02, 9.704, 17.699], [1.481, 7.928, 23.203], [1.638, 7.43, 21.027], [0.965, 2.718, 20.955], [8.552, 2.481, 21.101], [8.504, 0.53, 16.119], [0.884, 4.426, 18.47], [5.218, 5.232, 20.124], [8.547, 5.112, 20.598], [10.132, 1.343, 20.487], [6.956, 6.245, 20.652], [8.565, 8.933, 17.896], [10.231, 0.015, 24.306], [8.48, 4.113, 24.732], [4.979, 4.112, 24.74], [2.731, 6.853, 18.658], [8.483, 1.307, 24.681], [1.483, 9.367, 24.73], [2.958, 9.4, 19.214], [4.214, 4.455, 17.648], [3.91, 0.114, 16.506], [10.23, 9.042, 22.917], [8.48, 9.364, 24.732], [4.98, 6.555, 24.682], [3.232, 5.262, 24.308], [10.228, 1.265, 22.722], [3.233, 0.012, 24.309], [1.478, 6.556, 24.675], [0.273, 10.101, 19.542], [1.477, 1.308, 24.679], [1.251, 8.36, 19.24], [9.886, 10.442, 17.559], [4.966, 2.492, 21.133], [6.731, 0.013, 24.308], [3.233, 3.793, 22.917], [8.479, 2.677, 23.206], [10.083, 8.943, 14.526], [6.727, 3.794, 22.919], [3.233, 1.266, 22.726], [4.981, 9.363, 24.736], [2.401, 5.326, 17.387], [6.726, 6.516, 22.726], [0.571, 8.49, 17.245], [6.728, 9.044, 22.916], [10.293, 6.82, 19.156], [10.23, 6.515, 22.722], [8.48, 7.928, 23.206], [6.729, 5.262, 24.31], [3.669, 2.138, 15.983], [2.721, 4.716, 20.341], [10.383, 3.388, 17.048], [5.729, 8.105, 15.211], [3.55, 6.571, 20.564], [1.484, 4.114, 24.732], [3.232, 6.516, 22.725], [4.984, 1.306, 24.684], [6.286, 2.845, 19.0], [8.482, 6.554, 24.676], [4.172, 3.512, 19.656], [7.225, 9.075, 19.438], [10.232, 3.791, 22.917], [4.981, 7.926, 23.207], [1.482, 2.677, 23.205], [10.232, 5.262, 24.305], [8.041, 8.01, 20.985], [4.298, 0.057, 18.547], [5.664, 2.23, 16.078], [4.98, 2.675, 23.209], [6.729, 1.268, 22.724], [3.654, 1.966, 18.326], [0.169, 5.448, 16.179], [10.004, 0.781, 14.311], [8.641, 4.31, 17.516], [0.992, 6.962, 13.639], [3.759, 3.731, 14.391], [6.462, 4.054, 17.162], [8.245, 0.291, 19.849], [5.705, 10.447, 20.07], [2.001, 3.416, 16.295], [2.383, 1.978, 12.397], [6.143, 10.233, 15.584], [0.733, 0.372, 16.138], [7.128, 6.959, 18.753], [10.056, 1.859, 18.388], [1.634, 8.527, 15.209], [4.015, 0.996, 14.214], [10.199, 2.949, 15.031], [9.025, 6.761, 17.361], [5.142, 7.673, 21.034], [0.21, 5.074, 20.641], [7.038, 5.948, 15.979], [1.242, 4.832, 14.277], [9.512, 7.607, 12.559]]}, "structure_after_r2SCAN": {"cell_angstrom": [10.5, 10.5, 30.0], "elements": "O Si O Si O O O Si O O Si Si O O Si Si O Si O Si O O O O O O Si O O Si Si O Si O O O O O O O O O Si O Si Si Si Si O O O O O O O O Si Si O O O O Si Si O O Si O O O O Si O O Hf O Hf O O O O O O O Hf Hf O Hf O O O O O O O O O O O Hf O Hf O O O Hf Hf O Hf O Hf O O O O Hf O O O O O Hf Hf Hf O Hf O Hf O O O O O Hf Hf O Hf Hf Hf O Hf O Hf O O O Th O O O Th O O O O Th O O O Th O O Th O Th O Th Th", "tags": "100110101110011100010110001110011100100000011001011110001000101100111110121121111111111222122111222222212111222122212121222111112221211222211122111111111111111111111111", "positions_angstrom": [[6.238, 1.331, 12.2], [8.084, 5.656, 6.688], [2.458, 1.23, 7.884], [1.426, 2.068, 11.07], [4.066, 6.209, 10.048], [4.621, 7.228, 5.593], [2.218, 3.015, 10.012], [8.967, 0.831, 7.273], [3.788, 7.705, 12.296], [3.835, 10.253, 11.654], [6.404, 2.668, 11.317], [7.81, 8.662, 6.89], [7.625, 8.585, 8.523], [8.443, 6.686, 10.746], [3.174, 6.506, 11.367], [6.601, 9.194, 9.619], [8.011, 5.58, 8.317], [2.859, 3.557, 5.855], [8.404, 7.239, 6.361], [6.623, 6.525, 14.553], [5.014, 1.647, 7.331], [7.994, 6.984, 13.816], [9.888, 4.879, 12.651], [6.356, 9.006, 6.258], [0.539, 3.223, 8.053], [4.599, 8.04, 8.057], [4.615, 4.503, 13.09], [9.487, 4.356, 10.055], [5.544, 8.346, 10.509], [5.016, 5.669, 6.007], [3.93, 6.607, 8.483], [7.444, 10.028, 10.734], [1.216, 7.387, 9.272], [3.248, 5.191, 12.324], [9.648, 1.973, 6.324], [4.716, 5.544, 7.585], [1.18, 0.691, 10.35], [10.43, 6.488, 9.041], [6.643, 5.344, 5.923], [5.637, 10.237, 8.846], [2.336, 6.854, 8.241], [2.965, 3.714, 7.467], [6.07, 1.26, 8.478], [7.908, 3.17, 11.68], [4.736, 8.912, 11.793], [10.417, 3.417, 6.534], [4.815, 8.59, 6.527], [3.106, 0.506, 12.93], [9.85, 0.458, 8.567], [9.954, 9.445, 11.146], [8.105, 10.408, 13.381], [0.023, 2.606, 11.692], [1.708, 6.991, 10.821], [3.967, 4.629, 5.26], [7.546, 1.38, 7.831], [0.984, 8.976, 9.132], [7.013, 10.431, 12.236], [3.644, 0.997, 6.742], [3.87, 9.921, 6.312], [9.304, 4.615, 6.303], [5.324, 3.719, 11.861], [1.226, 3.705, 5.552], [9.03, 5.827, 9.543], [9.39, 3.808, 11.557], [8.76, 9.914, 6.485], [3.258, 1.998, 5.496], [0.076, 10.127, 9.821], [5.916, 9.344, 12.832], [6.088, 2.273, 9.765], [5.618, 5.665, 13.576], [1.95, 10.001, 13.453], [2.073, 2.758, 8.419], [2.755, 6.004, 15.514], [3.484, 8.407, 22.659], [7.005, 1.009, 20.3], [6.25, 9.204, 17.532], [1.732, 7.292, 22.945], [1.889, 6.883, 20.768], [1.245, 2.114, 20.717], [8.794, 1.857, 20.85], [8.744, 0.18, 15.986], [1.123, 3.83, 18.26], [5.479, 4.634, 19.621], [8.735, 4.503, 20.349], [10.399, 0.764, 20.261], [7.176, 5.676, 20.382], [8.768, 8.406, 17.565], [10.482, -0.621, 24.048], [8.731, 3.477, 24.474], [5.23, 3.476, 24.481], [2.944, 6.252, 18.445], [8.734, 0.671, 24.423], [1.734, 8.731, 24.471], [3.19, 8.789, 18.784], [4.288, 3.768, 17.327], [4.279, -0.186, 16.315], [10.481, 8.407, 22.658], [8.73, 8.729, 24.474], [5.231, 5.92, 24.424], [3.483, 4.627, 24.05], [10.479, 0.63, 22.463], [3.484, -0.624, 24.05], [1.729, 5.921, 24.416], [0.519, 9.525, 19.319], [1.728, 0.672, 24.42], [1.465, 7.787, 18.973], [10.1, 9.96, 17.364], [5.212, 1.92, 20.889], [6.982, -0.623, 24.05], [3.484, 3.157, 22.659], [8.73, 2.041, 22.948], [10.314, 8.672, 14.34], [6.978, 3.158, 22.66], [3.484, 0.63, 22.468], [5.232, 8.728, 24.477], [2.546, 4.83, 17.11], [6.976, 5.881, 22.468], [0.803, 8.033, 16.98], [6.979, 8.408, 22.658], [10.536, 6.248, 18.838], [10.481, 5.879, 22.463], [8.73, 7.292, 22.947], [6.98, 4.626, 24.052], [3.943, 1.873, 15.963], [2.952, 4.143, 20.194], [10.595, 2.842, 16.836], [5.906, 7.858, 15.102], [3.757, 5.974, 20.312], [1.734, 3.479, 24.473], [3.483, 5.88, 22.466], [5.235, 0.671, 24.426], [6.454, 2.148, 18.73], [8.733, 5.918, 24.418], [4.329, 2.905, 19.458], [7.456, 8.521, 19.152], [10.483, 3.155, 22.658], [5.232, 7.29, 22.949], [1.733, 2.041, 22.946], [10.483, 4.627, 24.047], [8.264, 7.406, 20.697], [4.534, -0.462, 18.352], [5.948, 1.997, 15.921], [5.231, 2.04, 22.95], [6.98, 0.632, 22.466], [3.734, 1.408, 18.215], [0.479, 4.973, 16.038], [10.235, 0.447, 14.119], [8.88, 3.847, 17.228], [1.165, 6.641, 13.532], [3.893, 3.663, 14.237], [6.641, 3.778, 17.201], [8.486, -0.291, 19.517], [5.932, 9.833, 19.896], [2.142, 2.964, 16.009], [2.334, 1.878, 12.4], [6.477, 9.994, 15.49], [0.935, 0.043, 15.986], [7.389, 6.337, 18.451], [10.284, 1.356, 18.223], [1.938, 8.151, 15.017], [4.072, 0.939, 14.106], [10.394, 2.595, 14.771], [9.255, 6.272, 17.007], [5.39, 7.01, 20.778], [0.409, 4.491, 20.367], [7.123, 5.532, 15.761], [1.429, 4.417, 14.064], [9.697, 7.399, 12.493]]}, "run_times": ["melt and quench of 2 cells with the learned potential PET-MAD, 64 runs (168 atoms): 2,776 to 5,001 s each on 4 vCPUs (AMD EPYC, Intel Xeon).", "r²SCAN relaxation, 127 runs (168 atoms): 162 to 802 s each on 16 vCPUs (AMD EPYC, Intel Xeon).", "HSE06 single point, 4 runs (168 atoms): 509 to 933 s each on 16 vCPUs (AMD EPYC, Intel Xeon)."]}